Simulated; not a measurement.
{"material": "Hf₂Ni on AlSb(001)", "family": "metallic compounds on III–V and II–VI semiconductors", "design": {"semiconductor": "AlSb", "face": "(001)", "contact": "Hf2Ni"}, "name": "Hf₂Ni on AlSb(001)", "semiconductor": "AlSb", "semiconductor_face": "(001)", "contact": "Hf2Ni", "contact_structure": "relaxed from COD 1524523", "contact_space_group": "I4/mcm", "spin": "none, so any magnetic order is left out", "terminating_element": null, "segregated_element": null, "method": "Periodic cells of alternating semiconductor and contact, each with two interfaces and its own orientation of the contact, which takes the strain. The learned potential PET-MAD chose each cell's endings and arrangement. Our DFT code then relaxed all but the semiconductor's middle in r²SCAN (PAW, 480 eV). A barrier joins r²SCAN's Fermi level to the bulk's HSE06 band edges through the electrostatic potential in that middle, with spin–orbit coupling in the valence edge. It and the interface energy are means of the cell's two interfaces. The interface energy is against the bulk semiconductor and the strained contact, whose strain energy is the learned potential's, at the chemical potentials given, which are in the middle of any range that is left free, and against the pure element for any added atoms. That with no reservoir has each cell at the potentials that favour it least, of those that the two crystals allow. A relaxation has settled once its forces are under 0.12 eV/Å and the next step promises under 0.03 eV, or once they are under 0.35 eV/Å and two steps have gained under 0.03 eV.", "check_against_measurements": {"summary": "This method failed its comparison with measurements on such contacts. Against 47 published barriers of cleanly laid contacts on III–V crystals, nearly all pure metals and two on an antimony-covered face, it was 0.30 eV off (root mean square), and 0.19 eV too low on average. The difference between two contacts on one crystal was 0.22 eV off, which is worse than the 0.17 eV of predicting none, though the difference between two semiconductors under one metal did beat that. These compounds, the ordered alloys and interface energies are unchecked. So these values are this method's, and aren't known to be a real contact's.", "properties": {}}, "notes": ["every interface is clean and at 0 K; the search lets the outer 3 to 4 Å of each crystal mix, which for a reactive metal can take up most or all of the contact, as that may be only 11 Å thick", "the search is short and can miss the lowest arrangement, and the barriers have no image lowering or band bending", "the k-mesh is shifted to leave out the zone's centre, so states at a band's very edge aren't sampled; a negative barrier means that the Fermi level lies in the band, and its size is rough", "VASP supplied the band edges' small steps from the k-mesh to the true extrema, and the spin–orbit shift"], "electron_barrier_eV": 1.05, "hole_barrier_eV": 0.52, "hse06_band_gap_eV": 1.57, "interface_energy_J_per_m2": 0.23, "interface_energy_with_no_reservoir_J_per_m2": 0.53, "values_are": "means over the cells", "cells_without_a_result": 0, "barrier_standard_error_eV": 0.1, "barrier_standard_error_is": "from the 0.14 eV by which such a contact's cells usually scatter", "chemical_potentials_against_the_elements_eV": {"Al": -0.27, "Sb": -0.27, "Hf": -0.24, "Ni": -0.48}, "cells": [{"contact_face": "(001)", "contact_strains_percent": [-3.0, -3.0], "area_angstrom2": 38.2, "formula": "Al16Hf20Ni12Sb14", "electron_barrier_eV": 1.03, "hole_barrier_eV": 0.54, "interface_energy_J_per_m2": 0.05, "depth_of_the_deepest_atom_whose_bonding_differs_from_the_bulks_angstrom": 4.6, "k_mesh": [4, 4, 1], "largest_force_eV_per_angstrom": 0.05, "relaxation_settled": true, "thickest_mixed_layer_angstrom": 0.0, "contact_atoms": 32, "contact_atoms_over_3.6_angstrom_from_the_semiconductors": 20, "structure_from_the_learned_potential": {"lattice_angstrom": [[4.37, 4.37, 0.0], [-4.37, 4.37, 0.0], [1.755, -2.329, 34.516]], "species": ["Ni", "Ni", "Hf", "Hf", "Hf", "Hf", "Ni", "Ni", "Al", "Sb", "Al", "Sb", "Al", "Al", "Sb", "Sb", "Al", "Al", "Sb", "Sb", "Al", "Al", "Sb", "Sb", "Al", "Al", "Sb", "Sb", "Al", "Al", "Sb", "Sb", "Al", "Al", "Sb", "Al", "Sb", "Al", "Ni", "Ni", "Hf", "Hf", "Hf", "Hf", "Ni", "Ni", "Hf", "Hf", "Hf", "Hf", "Ni", "Ni", "Hf", "Hf", "Hf", "Hf", "Ni", "Ni", "Hf", "Hf", "Hf", "Hf"], "cartesian_positions_angstrom": [[0.289, 4.223, -13.96], [-4.057, 4.251, -13.959], [2.506, 3.536, -12.67], [1.003, 6.414, -12.628], [-1.869, 4.924, -12.632], [-0.42, 2.041, -12.616], [0.257, 4.288, -11.025], [-4.143, 4.241, -10.986], [-0.478, 6.453, -10.274], [1.284, 2.082, -10.248], [2.387, 5.024, -10.252], [-1.956, 3.319, -10.066], [0.366, 4.323, -8.545], [4.246, 4.414, -8.522], [0.016, 2.198, -6.887], [-0.023, 6.544, -7.006], [-2.185, 2.185, -5.408], [2.185, 2.185, -5.408], [-2.185, 4.37, -3.863], [2.185, 4.37, -3.863], [0.0, 0.0, -2.318], [0.0, 4.37, -2.318], [0.0, 2.185, -0.772], [0.0, 6.555, -0.772], [2.185, 6.555, 0.772], [2.185, 2.185, 0.772], [-2.185, 4.37, 2.318], [2.185, 4.37, 2.318], [0.0, 0.0, 3.863], [0.0, 4.37, 3.863], [0.0, 2.185, 5.408], [0.0, 6.555, 5.408], [-2.182, 2.277, 7.001], [2.171, 1.835, 7.004], [1.129, 4.161, 8.538], [-1.54, 4.177, 8.714], [-0.102, 0.927, 8.729], [-0.104, 7.064, 8.774], [-2.266, 6.318, 9.484], [2.055, 6.348, 9.462], [2.739, 4.079, 11.104], [-0.144, 2.626, 11.094], [-0.144, 5.574, 11.112], [-3.015, 4.075, 11.148], [-2.332, 6.291, 12.437], [2.069, 6.263, 12.434], [-0.132, 7.017, 13.778], [1.306, 4.094, 13.776], [-1.571, 4.095, 13.782], [-0.134, 1.159, 13.774], [-2.319, 6.279, 15.138], [2.055, 6.274, 15.14], [-0.131, 2.629, 16.496], [-3.038, 4.094, 16.497], [2.777, 4.093, 16.498], [-0.133, 5.552, 16.497], [2.058, 6.278, 17.853], [-2.319, 6.275, 17.856], [-0.131, 7.02, 19.207], [1.314, 4.093, 19.215], [-1.57, 4.094, 19.22], [-0.133, 1.156, 19.218]]}, "structure_relaxed_in_r2scan": {"lattice_angstrom": [[4.37, 4.37, 0.0], [-4.37, 4.37, 0.0], [1.737, -2.274, 34.944]], "species": ["Ni", "Ni", "Hf", "Hf", "Hf", "Hf", "Ni", "Ni", "Al", "Sb", "Al", "Sb", "Al", "Al", "Sb", "Sb", "Al", "Al", "Sb", "Sb", "Al", "Al", "Sb", "Sb", "Al", "Al", "Sb", "Sb", "Al", "Al", "Sb", "Sb", "Al", "Al", "Sb", "Al", "Sb", "Al", "Ni", "Ni", "Hf", "Hf", "Hf", "Hf", "Ni", "Ni", "Hf", "Hf", "Hf", "Hf", "Ni", "Ni", "Hf", "Hf", "Hf", "Hf", "Ni", "Ni", "Hf", "Hf", "Hf", "Hf"], "cartesian_positions_angstrom": [[0.263, 4.195, -14.189], [-4.084, 4.194, -14.229], [2.496, 3.482, -12.833], [0.969, 6.36, -12.77], [-1.909, 4.87, -12.793], [-0.429, 1.996, -12.734], [0.209, 4.253, -11.034], [-4.194, 4.233, -10.952], [-0.485, 6.42, -10.36], [1.289, 2.051, -10.371], [2.356, 4.974, -10.397], [-1.997, 3.259, -10.226], [0.545, 4.355, -8.52], [4.013, 4.383, -8.479], [0.015, 2.214, -6.933], [-0.019, 6.544, -6.982], [-2.185, 2.185, -5.408], [2.185, 2.185, -5.408], [-2.185, 4.37, -3.863], [2.185, 4.37, -3.863], [0.0, 0.0, -2.318], [0.0, 4.37, -2.318], [0.0, 2.185, -0.772], [0.0, 6.555, -0.772], [2.185, 6.555, 0.772], [2.185, 2.185, 0.772], [-2.185, 4.37, 2.318], [2.185, 4.37, 2.318], [0.0, 0.0, 3.863], [0.0, 4.37, 3.863], [0.0, 2.185, 5.408], [0.0, 6.555, 5.408], [-2.197, 2.571, 6.938], [2.167, 1.619, 6.956], [1.07, 4.189, 8.672], [-1.583, 4.21, 8.858], [-0.144, 0.901, 8.815], [-0.149, 7.044, 8.802], [-2.314, 6.352, 9.489], [2.038, 6.389, 9.405], [2.682, 4.105, 11.233], [-0.194, 2.626, 11.171], [-0.198, 5.592, 11.215], [-3.084, 4.068, 11.277], [-2.364, 6.299, 12.615], [2.003, 6.28, 12.661], [-0.179, 7.002, 13.963], [1.276, 4.104, 13.949], [-1.637, 4.109, 13.953], [-0.175, 1.197, 13.928], [-2.372, 6.284, 15.314], [2.014, 6.28, 15.325], [-0.176, 2.638, 16.68], [-3.084, 4.102, 16.688], [2.726, 4.103, 16.682], [-0.177, 5.568, 16.694], [2.021, 6.296, 18.044], [-2.36, 6.281, 18.054], [-0.18, 7.013, 19.423], [1.3, 4.106, 19.416], [-1.641, 4.11, 19.444], [-0.173, 1.193, 19.423]]}}, {"contact_face": "(110)", "contact_strains_percent": [0.2, -3.0], "area_angstrom2": 114.6, "formula": "Al49Hf65Ni40Sb47", "electron_barrier_eV": 1.07, "hole_barrier_eV": 0.5, "interface_energy_J_per_m2": 0.41, "rough_electron_barriers_at_the_semiconductors_upper_and_lower_faces_from_the_field_in_its_middle_eV": [1.13, 1.0], "k_mesh": [4, 2, 1], "largest_force_eV_per_angstrom": 0.099, "relaxation_settled": true, "thickest_mixed_layer_angstrom": 0.3, "contact_atoms": 105, "contact_atoms_over_3.6_angstrom_from_the_semiconductors": 60, "structure_from_the_learned_potential": {"lattice_angstrom": [[-8.74, 0.0, 0.0], [-4.37, -13.11, 0.0], [2.206, -4.442, 38.942]], "species": ["Hf", "Hf", "Hf", "Hf", "Hf", "Hf", "Hf", "Hf", "Hf", "Hf", "Hf", "Hf", "Hf", "Hf", "Hf", "Ni", "Ni", "Ni", "Ni", "Ni", "Ni", "Ni", "Ni", "Al", "Al", "Al", "Al", "Ni", "Ni", "Al", "Sb", "Al", "Al", "Sb", "Sb", "Sb", "Sb", "Sb", "Sb", "Al", "Al", "Al", "Al", "Al", "Al", "Sb", "Sb", "Sb", "Sb", "Sb", "Sb", "Al", "Al", "Al", "Al", "Al", "Al", "Sb", "Sb", "Sb", "Sb", "Sb", "Sb", "Al", "Al", "Al", "Al", "Al", "Al", "Sb", "Sb", "Sb", "Sb", "Sb", "Sb", "Al", "Al", "Al", "Al", "Al", "Al", "Sb", "Sb", "Sb", "Sb", "Sb", "Sb", "Al", "Al", "Al", "Al", "Al", "Al", "Sb", "Sb", "Sb", "Sb", "Sb", "Sb", "Al", "Al", "Al", "Al", "Al", "Al", "Sb", "Sb", "Sb", "Sb", "Sb", "Sb", "Sb", "Sb", "Sb", "Sb", "Al", "Al", "Al", "Al", "Al", "Al", "Hf", "Hf", "Hf", "Hf", "Hf", "Ni", "Ni", "Ni", "Ni", "Ni", "Ni", "Ni", "Ni", "Ni", "Ni", "Hf", "Hf", "Hf", "Hf", "Hf", "Hf", "Hf", "Hf", "Hf", "Hf", "Hf", "Hf", "Hf", "Hf", "Hf", "Hf", "Hf", "Hf", "Hf", "Hf", "Ni", "Ni", "Ni", "Ni", "Ni", "Ni", "Ni", "Ni", "Ni", "Ni", "Hf", "Hf", "Hf", "Hf", "Hf", "Hf", "Hf", "Hf", "Hf", "Hf", "Hf", "Hf", "Hf", "Hf", "Hf", "Hf", "Hf", "Hf", "Hf", "Hf", "Ni", "Ni", "Ni", "Ni", "Ni", "Ni", "Ni", "Ni", "Ni", "Ni", "Hf", "Hf", "Hf", "Hf", "Hf"], "cartesian_positions_angstrom": [[-11.616, -8.684, -14.922], [-5.847, -8.682, -14.924], [-10.192, -11.306, -14.834], [-7.243, -6.046, -14.817], [-7.244, -0.814, -14.812], [-1.481, -0.814, -14.814], [-10.225, -6.043, -14.82], [-2.883, -3.408, -14.782], [-7.269, -11.305, -14.829], [-5.844, -3.409, -14.785], [-4.357, -11.29, -13.654], [-4.365, -6.049, -13.426], [-8.736, -8.749, -13.311], [-8.735, -3.407, -13.269], [-4.366, -0.785, -13.224], [-6.599, -7.416, -12.484], [-10.873, -7.417, -12.485], [-6.601, -4.756, -12.426], [-10.927, -12.537, -12.388], [-2.132, -4.754, -12.426], [-10.928, -9.999, -12.388], [-6.537, -12.536, -12.385], [-6.538, -9.998, -12.378], [-4.365, -8.676, -12.427], [-8.735, -0.728, -12.319], [-4.368, -3.482, -12.248], [-8.736, -6.085, -12.237], [-2.168, -2.107, -12.21], [-6.564, -2.106, -12.212], [-8.733, -11.3, -12.123], [-4.409, -11.208, -10.889], [-5.648, -6.156, -10.735], [-3.085, -6.16, -10.732], [-6.423, -0.494, -10.129], [-6.684, -8.657, -10.146], [-10.812, -8.668, -10.145], [-2.326, -0.498, -10.127], [-6.725, -3.68, -10.089], [-2.02, -3.681, -10.088], [-4.372, -4.436, -8.71], [-0.005, -0.004, -8.642], [-4.378, -8.769, -8.603], [-4.375, -0.171, -8.418], [-8.748, -8.725, -8.471], [-8.742, -4.201, -8.386], [-8.74, -6.506, -6.981], [-8.74, -2.06, -6.874], [-4.369, -6.566, -7.001], [-4.37, -2.336, -6.916], [-8.74, -10.972, -6.998], [-4.369, -10.948, -6.985], [-6.555, -10.925, -5.408], [-6.555, -6.555, -5.408], [-10.925, -10.925, -5.408], [-2.185, -6.555, -5.408], [-2.185, -2.185, -5.408], [-6.555, -2.185, -5.408], [-6.555, -8.74, -3.863], [-6.555, -4.37, -3.863], [-10.925, -8.74, -3.863], [-2.185, -4.37, -3.863], [-6.555, -13.11, -3.863], [-10.925, -13.11, -3.863], [0.0, 0.0, -2.318], [-4.37, -8.74, -2.318], [-4.37, 0.0, -2.318], [-8.74, -8.74, -2.318], [-8.74, -4.37, -2.318], [-4.37, -4.37, -2.318], [-4.37, -10.925, -0.772], [-4.37, -6.555, -0.772], [-8.74, -10.925, -0.772], [-8.74, -6.555, -0.772], [-8.74, -2.185, -0.772], [-4.37, -2.185, -0.772], [-6.555, -2.185, 0.772], [-10.925, -10.925, 0.772], [-2.185, -2.185, 0.772], [-6.555, -10.925, 0.772], [-6.555, -6.555, 0.772], [-10.925, -6.555, 0.772], [-10.925, -13.11, 2.318], [-10.925, -8.74, 2.318], [-6.555, -13.11, 2.318], [-6.555, -8.74, 2.318], [-6.555, -4.37, 2.318], [-2.185, -4.37, 2.318], [-4.37, -4.37, 3.863], [-4.37, 0.0, 3.863], [-8.74, -4.37, 3.863], [0.0, 0.0, 3.863], [-4.37, -8.74, 3.863], [-8.74, -8.74, 3.863], [-4.37, -2.185, 5.408], [-8.74, -10.925, 5.408], [-8.74, -2.185, 5.408], [-4.37, -10.925, 5.408], [-4.37, -6.555, 5.408], [-8.74, -6.555, 5.408], [-2.186, -6.515, 6.883], [-2.185, -2.193, 6.934], [-6.556, -6.598, 6.881], [-6.557, -2.268, 7.061], [-10.928, -10.849, 7.06], [-6.556, -10.92, 6.931], [-6.546, -13.111, 8.423], [-2.175, -4.406, 8.471], [-6.551, -8.709, 8.466], [-10.922, -13.114, 8.551], [-10.937, -8.503, 8.594], [-6.55, -4.616, 8.598], [-9.324, -10.594, 10.391], [-4.951, -2.522, 10.392], [-8.124, -2.521, 10.408], [-3.754, -10.607, 10.41], [-5.121, -7.826, 10.569], [-9.494, -5.289, 10.575], [-3.579, -5.289, 10.585], [-7.938, -7.822, 10.589], [-5.209, -13.115, 10.735], [-7.871, -13.11, 10.74], [-10.911, -13.118, 11.466], [-10.91, -7.926, 11.487], [-6.54, -5.198, 11.492], [-6.538, -10.477, 11.773], [-2.171, -2.644, 11.768], [-8.733, -6.56, 12.408], [-4.358, -6.56, 12.407], [-8.744, -9.16, 12.457], [-4.344, -9.157, 12.459], [-4.376, -3.957, 12.46], [-8.715, -3.961, 12.464], [-4.387, -1.275, 12.566], [-8.758, -11.842, 12.567], [-8.706, -1.274, 12.574], [-4.335, -11.848, 12.577], [-6.545, -2.618, 13.304], [-10.915, -10.501, 13.303], [-6.542, -7.849, 13.304], [-2.173, -5.272, 13.304], [-6.545, -13.117, 13.42], [-3.635, -7.875, 14.762], [-5.077, -5.249, 14.76], [-8.005, -5.25, 14.763], [-9.447, -7.876, 14.761], [-8.003, -10.476, 14.804], [-3.633, -2.645, 14.804], [-5.08, -10.477, 14.809], [-9.45, -2.647, 14.808], [-12.376, -13.117, 14.855], [-9.448, -13.115, 14.847], [-6.541, -7.856, 16.302], [-10.911, -10.474, 16.32], [-6.543, -13.115, 16.403], [-6.541, -2.643, 16.32], [-2.172, -5.272, 16.306], [-8.725, -9.172, 17.124], [-4.356, -11.791, 17.145], [-4.355, -1.33, 17.143], [-8.728, -3.954, 17.122], [-4.354, -6.565, 17.117], [-8.727, -6.564, 17.118], [-4.356, -9.172, 17.126], [-8.726, -11.79, 17.145], [-8.727, -1.33, 17.146], [-4.353, -3.953, 17.121], [-10.91, -7.866, 17.965], [-6.54, -10.467, 17.974], [-10.909, -13.111, 17.941], [-2.17, -2.656, 17.97], [-6.539, -5.261, 17.948], [-7.998, -7.866, 19.455], [-3.628, -10.475, 19.455], [-8.002, -13.112, 19.459], [-7.995, -2.645, 19.438], [-3.63, -5.262, 19.454], [-9.442, -10.475, 19.457], [-5.067, -13.113, 19.46], [-5.072, -2.645, 19.439], [-9.44, -5.262, 19.455], [-5.072, -7.866, 19.456], [-6.534, -10.471, 20.97], [-10.905, -13.094, 20.925], [-2.162, -2.66, 20.969], [-6.535, -5.286, 20.93], [-10.904, -7.849, 20.958], [-8.705, -11.796, 21.762], [-8.733, -1.318, 21.735], [-4.33, -3.969, 21.765], [-8.721, -6.562, 21.795], [-4.355, -9.167, 21.79], [-8.71, -9.165, 21.79], [-4.359, -11.796, 21.764], [-4.33, -1.318, 21.734], [-8.732, -3.967, 21.767], [-4.342, -6.562, 21.795], [-10.901, -10.471, 22.574], [-6.529, -13.129, 22.61], [-6.53, -2.646, 22.458], [-2.159, -5.265, 22.693], [-6.53, -7.854, 22.663]]}, "structure_relaxed_in_r2scan": {"lattice_angstrom": [[-8.74, 0.0, 0.0], [-4.37, -13.11, 0.0], [2.204, -4.449, 38.985]], "species": ["Hf", "Hf", "Hf", "Hf", "Hf", "Hf", "Hf", "Hf", "Hf", "Hf", "Hf", "Hf", "Hf", "Hf", "Hf", "Ni", "Ni", "Ni", "Ni", "Ni", "Ni", "Ni", "Ni", "Al", "Al", "Al", "Al", "Ni", "Ni", "Al", "Sb", "Al", "Al", "Sb", "Sb", "Sb", "Sb", "Sb", "Sb", "Al", "Al", "Al", "Al", "Al", "Al", "Sb", "Sb", "Sb", "Sb", "Sb", "Sb", "Al", "Al", "Al", "Al", "Al", "Al", "Sb", "Sb", "Sb", "Sb", "Sb", "Sb", "Al", "Al", "Al", "Al", "Al", "Al", "Sb", "Sb", "Sb", "Sb", "Sb", "Sb", "Al", "Al", "Al", "Al", "Al", "Al", "Sb", "Sb", "Sb", "Sb", "Sb", "Sb", "Al", "Al", "Al", "Al", "Al", "Al", "Sb", "Sb", "Sb", "Sb", "Sb", "Sb", "Al", "Al", "Al", "Al", "Al", "Al", "Sb", "Sb", "Sb", "Sb", "Sb", "Sb", "Sb", "Sb", "Sb", "Sb", "Al", "Al", "Al", "Al", "Al", "Al", "Hf", "Hf", "Hf", "Hf", "Hf", "Ni", "Ni", "Ni", "Ni", "Ni", "Ni", "Ni", "Ni", "Ni", "Ni", "Hf", "Hf", "Hf", "Hf", "Hf", "Hf", "Hf", "Hf", "Hf", "Hf", "Hf", "Hf", "Hf", "Hf", "Hf", "Hf", "Hf", "Hf", "Hf", "Hf", "Ni", "Ni", "Ni", "Ni", "Ni", "Ni", "Ni", "Ni", "Ni", "Ni", "Hf", "Hf", "Hf", "Hf", "Hf", "Hf", "Hf", "Hf", "Hf", "Hf", "Hf", "Hf", "Hf", "Hf", "Hf", "Hf", "Hf", "Hf", "Hf", "Hf", "Ni", "Ni", "Ni", "Ni", "Ni", "Ni", "Ni", "Ni", "Ni", "Ni", "Hf", "Hf", "Hf", "Hf", "Hf"], "cartesian_positions_angstrom": [[-11.624, -8.673, -14.957], [-5.849, -8.672, -14.957], [-10.191, -11.313, -14.862], [-7.247, -6.035, -14.857], [-7.26, -0.812, -14.86], [-1.476, -0.811, -14.858], [-10.226, -6.035, -14.858], [-2.895, -3.412, -14.828], [-7.282, -11.308, -14.86], [-5.84, -3.409, -14.826], [-4.361, -11.277, -13.723], [-4.366, -6.044, -13.51], [-8.738, -8.757, -13.405], [-8.737, -3.394, -13.351], [-4.368, -0.771, -13.275], [-6.596, -7.409, -12.51], [-10.878, -7.413, -12.509], [-6.623, -4.749, -12.432], [-10.93, -12.529, -12.393], [-2.11, -4.75, -12.433], [-10.941, -9.996, -12.41], [-6.537, -12.526, -12.392], [-6.536, -9.991, -12.406], [-4.367, -8.657, -12.49], [-8.737, -0.708, -12.377], [-4.366, -3.505, -12.311], [-8.738, -6.084, -12.291], [-2.16, -2.099, -12.172], [-6.576, -2.1, -12.167], [-8.735, -11.277, -12.146], [-4.388, -11.179, -10.945], [-5.619, -6.152, -10.765], [-3.107, -6.155, -10.761], [-6.425, -0.467, -10.111], [-6.678, -8.651, -10.154], [-10.806, -8.66, -10.154], [-2.32, -0.472, -10.114], [-6.705, -3.684, -10.092], [-2.031, -3.686, -10.093], [-4.367, -4.524, -8.704], [-0.004, 0.013, -8.63], [-4.372, -8.747, -8.596], [-4.371, -0.195, -8.39], [-8.743, -8.709, -8.467], [-8.74, -4.178, -8.388], [-8.74, -6.488, -6.983], [-8.74, -2.051, -6.876], [-4.37, -6.587, -6.952], [-4.37, -2.376, -6.923], [-8.74, -10.971, -7.002], [-4.37, -10.934, -6.996], [-6.555, -10.925, -5.408], [-6.555, -6.555, -5.408], [-10.925, -10.925, -5.408], [-2.185, -6.555, -5.408], [-2.185, -2.185, -5.408], [-6.555, -2.185, -5.408], [-6.555, -8.74, -3.863], [-6.555, -4.37, -3.863], [-10.925, -8.74, -3.863], [-2.185, -4.37, -3.863], [-6.555, -13.11, -3.863], [-10.925, -13.11, -3.863], [0.0, 0.0, -2.318], [-4.37, -8.74, -2.318], [-4.37, 0.0, -2.318], [-8.74, -8.74, -2.318], [-8.74, -4.37, -2.318], [-4.37, -4.37, -2.318], [-4.37, -10.925, -0.772], [-4.37, -6.555, -0.772], [-8.74, -10.925, -0.772], [-8.74, -6.555, -0.772], [-8.74, -2.185, -0.772], [-4.37, -2.185, -0.772], [-6.555, -2.185, 0.772], [-10.925, -10.925, 0.772], [-2.185, -2.185, 0.772], [-6.555, -10.925, 0.772], [-6.555, -6.555, 0.772], [-10.925, -6.555, 0.772], [-10.925, -13.11, 2.318], [-10.925, -8.74, 2.318], [-6.555, -13.11, 2.318], [-6.555, -8.74, 2.318], [-6.555, -4.37, 2.318], [-2.185, -4.37, 2.318], [-4.37, -4.37, 3.863], [-4.37, 0.0, 3.863], [-8.74, -4.37, 3.863], [0.0, 0.0, 3.863], [-4.37, -8.74, 3.863], [-8.74, -8.74, 3.863], [-4.37, -2.185, 5.408], [-8.74, -10.925, 5.408], [-8.74, -2.185, 5.408], [-4.37, -10.925, 5.408], [-4.37, -6.555, 5.408], [-8.74, -6.555, 5.408], [-2.186, -6.531, 6.883], [-2.185, -2.202, 6.952], [-6.555, -6.581, 6.882], [-6.556, -2.266, 7.031], [-10.924, -10.848, 7.031], [-6.554, -10.912, 6.952], [-6.548, -13.113, 8.442], [-2.178, -4.431, 8.452], [-6.545, -8.682, 8.449], [-10.922, -13.113, 8.527], [-10.913, -8.545, 8.577], [-6.558, -4.568, 8.578], [-9.274, -10.612, 10.384], [-4.908, -2.517, 10.389], [-8.191, -2.51, 10.388], [-3.82, -10.602, 10.384], [-5.168, -7.842, 10.608], [-9.539, -5.279, 10.608], [-3.549, -5.276, 10.611], [-7.924, -7.842, 10.607], [-5.226, -13.114, 10.777], [-7.866, -13.115, 10.776], [-10.918, -13.115, 11.414], [-10.918, -7.9, 11.498], [-6.548, -5.22, 11.501], [-6.547, -10.48, 11.727], [-2.175, -2.641, 11.725], [-8.731, -6.561, 12.441], [-4.361, -6.558, 12.438], [-8.772, -9.165, 12.467], [-4.32, -9.163, 12.47], [-4.398, -3.955, 12.471], [-8.689, -3.956, 12.47], [-4.418, -1.286, 12.596], [-8.792, -11.836, 12.596], [-8.67, -1.283, 12.599], [-4.298, -11.832, 12.595], [-6.543, -2.617, 13.346], [-10.916, -10.499, 13.347], [-6.545, -7.857, 13.334], [-2.175, -5.267, 13.335], [-6.545, -13.112, 13.431], [-3.644, -7.864, 14.786], [-5.073, -5.256, 14.782], [-8.01, -5.258, 14.783], [-9.447, -7.864, 14.783], [-8.014, -10.47, 14.826], [-3.638, -2.649, 14.826], [-5.08, -10.47, 14.826], [-9.442, -2.65, 14.827], [-12.406, -13.11, 14.876], [-9.421, -13.114, 14.876], [-6.543, -7.865, 16.307], [-10.914, -10.468, 16.354], [-6.543, -13.118, 16.408], [-6.539, -2.65, 16.35], [-2.172, -5.262, 16.309], [-8.73, -9.169, 17.134], [-4.357, -11.792, 17.154], [-4.357, -1.328, 17.154], [-8.723, -3.955, 17.129], [-4.353, -6.564, 17.126], [-8.728, -6.562, 17.123], [-4.354, -9.168, 17.134], [-8.726, -11.791, 17.151], [-8.723, -1.326, 17.151], [-4.355, -3.956, 17.129], [-10.91, -7.856, 17.97], [-6.54, -10.467, 17.959], [-10.91, -13.108, 17.965], [-2.167, -2.657, 17.954], [-6.538, -5.27, 17.951], [-8.002, -7.862, 19.463], [-3.631, -10.482, 19.453], [-8.01, -13.118, 19.465], [-7.996, -2.648, 19.433], [-3.633, -5.263, 19.471], [-9.446, -10.478, 19.453], [-5.066, -13.118, 19.463], [-5.076, -2.645, 19.431], [-9.442, -5.261, 19.47], [-5.072, -7.861, 19.46], [-6.537, -10.465, 20.963], [-10.908, -13.097, 20.93], [-2.163, -2.668, 20.954], [-6.537, -5.284, 20.929], [-10.906, -7.857, 20.96], [-8.695, -11.795, 21.766], [-8.739, -1.322, 21.75], [-4.332, -3.969, 21.781], [-8.734, -6.559, 21.806], [-4.36, -9.167, 21.801], [-8.711, -9.165, 21.798], [-4.374, -11.796, 21.764], [-4.33, -1.32, 21.745], [-8.735, -3.967, 21.784], [-4.337, -6.56, 21.804], [-10.904, -10.493, 22.556], [-6.534, -13.133, 22.601], [-6.531, -2.64, 22.414], [-2.163, -5.267, 22.722], [-6.534, -7.832, 22.674]]}}], "notes_on_the_results": {"notes": ["the search could add or remove atoms at the chemical potentials given, as if from a reservoir, and the interface energy includes what that gained; had the two crystals been their only source, with pure elements left over, the same cells would give 0.53 J/m², or less if those elements reacted in turn"]}, "run_times": ["structure search with the learned potential PET-MAD, 3 runs (62 to 201 atoms): 333 to 1,153 s each on 16 vCPUs (AMD EPYC).", "r²SCAN relaxation in our DFT code (62 atoms): 154 s on 16 vCPUs (AMD EPYC).", "r²SCAN single point in our DFT code (62 atoms): 230 s on 16 vCPUs (AMD EPYC).", "r²SCAN relaxation in our DFT code (201 atoms): 455 s on 60 vCPUs (AMD EPYC).", "r²SCAN single point in our DFT code (201 atoms): 244 s on 60 vCPUs (AMD EPYC)."]}